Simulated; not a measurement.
{"formula": "Y6AlBi2", "space_group": "P-62m", "property": "plasma frequency and Fermi velocity", "method": {"name": "r²SCAN+rVV10", "program": "The DFT code and BoltzTraP2 26.3.1", "known_error": "In our tests on 28 metals, its plasma frequencies missed the measured ones by 13% in the median and were mostly too high, most of all in the magnets Fe and FeSn, at 1.7 and 2.6 times the measured."}, "notes": ["BoltzTraP2 interpolated the bands from 80 irreducible k-points. The sums over the Fermi surface are at 300 K, without spin–orbit coupling. The plasma frequency is Drude's, unscreened. All electrons are taken to have one mean free path λ, which isn't calculated. Correlations that make electrons heavier are left out.", "These are the figures of the magnetic order that is given, and can change much with that order.", "The remaining notes are on the crystal's structure and ground state.", "r²SCAN+rVV10 can give a metal moments that are too large, or that the real one lacks, and can choose the wrong order."], "structure": {"cell": {"a": 8.225, "c": 4.462}, "sites": [["Y", "3f", 0.4046, 0, 0], ["Y", "3g", 0.7578, 0, 0.5], ["Al", "1a", 0, 0, 0], ["Bi", "2d", "1/3", "2/3", 0.5]], "relaxed_in": "r²SCAN+rVV10", "starting_structure": "a calculated one from the Alexandria database"}, "values": {"plasma_frequency_eV": 1.55, "rms_fermi_velocity_1e5_m_per_s": 1.85, "resistivity_times_mean_free_path_1e-16_ohm_m2": 46.5, "lowest_plasma_frequency_eV": 1.19, "highest_plasma_frequency_eV": 2.09, "resistivity_times_mean_free_path_along_best_axis_1e-16_ohm_m2": 29.9, "resistivity_times_mean_free_path_along_worst_axis_1e-16_ohm_m2": 64.4, "spin_polarisation_of_current_percent": -5}, "ground_state": {"method": "r²SCAN+rVV10", "program": "dft", "energy_above_hull_meV_per_atom": 0, "magnetic_order": "ferromagnetic"}, "notes_on_the_results": {"notes": ["The plasma frequency is 1.19 eV in the ab plane and 2.09 along c, with a root mean square of 1.55.", "The resistivity times λ is 64.4 × 10⁻¹⁶ Ω m² in the ab plane and 29.9 along c, with a harmonic mean of 46.5.", "The mean plasma frequency is 1.07 eV for the majority spin and 1.12 eV for the minority spin, which add in squares. In these sums the two spins have 0.09 and 0.69 states per eV and atom, with root-mean-square velocities of 3.74 and 1.43 × 10⁵ m/s. With one relaxation time, the current's spin polarisation is 5%, in favour of the minority spin."]}, "run_times": {"this_property": ["r²SCAN+rVV10 single point with band energies, 3 runs (9 atoms, 396 k-points, spin-polarised): from 22 s (bands at 80 k-points) to 55 s (bands at 320 k-points) on 16 vCPUs (AMD EPYC), summing to 1.7 min.", "BoltzTraP2, band interpolation and Boltzmann transport, 2 runs (9 atoms, 11 bands): 3 s (42 irreducible k-points) and 3 s (80 irreducible k-points) on 4 vCPUs (AMD EPYC).", "Together these used 28 vCPU-minutes."]}}